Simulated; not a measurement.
{"formula": "Mg(VO)2(PO4)2", "space_group": "C2/m", "property": "refractive index and optical absorption", "method": {"name": "r²SCAN+U by independent particles, moved to HSE06's gap, without excitons, local fields, phonons or spin–orbit coupling", "program": "dft", "known_error": "We have no test on magnets, and in our tests on 54 other crystals with direct gaps over 1.2 eV, it missed the refractive index measured below the gap by 3% on average."}, "notes": ["In a magnet one shift for all transitions is crude, and those within an ion's own shell, which colour many such crystals, are missing.", "The onsets share the error of HSE06's gap. In our tests on seven magnetic oxides of Ti or V, HSE06's gap was 0.9 to 2.2 eV wider than the measured one.", "The remaining notes are on the crystal's structure and ground state.", "r²SCAN+U can choose the wrong magnetic order, or give one to a crystal that really has none.", "A U can give moments to a compound with one d electron that really has none, as it does the metal SrVO₃, and VO₂, whose ions really pair."], "values": {"refractive_index_at_long_wavelengths": 1.78, "electronic_permittivity": 3.18, "refractive_index_at_589_nm": 1.81, "refractive_index_at_589_nm_by_polarisation": {"along b": 1.73, "nearly perpendicular to the ab plane": 1.75, "at 5° from a": 1.94}, "birefringence_at_long_wavelengths": 0.196, "birefringence_at_589_nm": 0.209, "abbe_number": 38, "onset_of_direct_absorption_at_1_per_μm_eV": 3.91, "onset_above_band_gap_eV": 0.08, "onset_of_direct_absorption_at_10_per_μm_eV": 5.65, "direct_absorption_at_589_nm_per_μm": 0, "efficiency_of_an_ideal_solar_cell_0.5_μm_thick_by_direct_absorption_percent": 0.1}, "structure": {"cell": {"a": 8.817, "b": 6.372, "c": 6.362, "beta": 101.23}, "sites": [["Mg", "2a", 0, 0, 0], ["V", "4i", 0.3273, 0, 0.7927], ["P", "4i", 0.2725, 0, 0.2645], ["O", "4i", 0.1446, 0, 0.7873], ["O", "4i", 0.3461, 0, 0.498], ["O", "4i", 0.4002, 0, 0.1266], ["O", "8j", 0.1585, 0.1854, 0.1968]], "relaxed_in": "r²SCAN+U (U = 1 eV on V)", "starting_structure": "a calculated one from the Materials Project"}, "ground_state": {"method": "r²SCAN+U", "program": "dft", "energy_above_hull_meV_per_atom": 28, "magnetic_order": "antiferromagnetic"}, "notes_on_the_results": {"notes": ["Every transition is moved up by 1.72 eV, which makes the least direct gap 3.90 eV, as in HSE06. The band gap in HSE06 is 3.83 eV, and without phonons nothing is absorbed between the two.", "The transition across r²SCAN+U's least direct gap is forbidden or nearly so: its Kane energy 2|p|²/m is under 0.01 eV. No transition at that point up to 3.0 eV higher has a mean Kane energy of 1 eV.", "The polarisations' onsets lie close together: their spread, from where one reaches 1 per μm to where all do, is 0.04 eV.", "Up to 11 eV, the mean ε₂, smoothed by 0.1 eV, has 5 peaks, of which the lowest in energy and the most prominent are 0.37 at 4.1 eV, 3.8 at 7.5 eV, 2.8 at 9.6 eV and 2.5 at 10.3 eV.", "The remaining notes are on the crystal's structure and ground state.", "The crystal lies 28 meV per atom above another structure of this formula, one built by analogy with a form of NiV₂P₂O₁₀, in space group P2_1/c."]}, "run_times": {"this_property": ["HSE06 single point with band energies (30 atoms, 30 k-points, bands at 6 k-points, spin-polarised): 98 s on 16 vCPUs (AMD EPYC).", "r²SCAN+U single point with independent-particle optics (30 atoms, 128 k-points, 206 bands, k·p interpolation between the k-points, spin-polarised): 92 s on 16 vCPUs (AMD EPYC).", "r²SCAN+U single point with independent-particle optics (30 atoms, 128 k-points, 1 k-point for the optics, 61 empty bands, spin-polarised): 53 s on 16 vCPUs (AMD EPYC).", "Together these used 65 vCPU-minutes."]}}